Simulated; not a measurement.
{"formula": "Y3O2N", "space_group": "Pnma", "property": "Bader charges", "method": {"name": "r²SCAN, with Bader's analysis of the density", "program": "our DFT code", "known_error": "In our tests on over 100 crystals, our DFT code's and VASP's mean charges of an element differed by 0.01 e in the median, and by about 0.3 e at most, in perchlorates, where our DFT code's match a calculation with all the electrons."}, "notes": ["Sites are numbered by element in the order of the structure's list, and are given only where an element's atoms differ by 0.05 e or more.", "A Bader charge is not an oxidation state: in a salt it's usually smaller, and in an alloy it also counts how the atoms share the space.", "Our own script averages the atoms' charges, and gives any maximum of the density on a bond between two like atoms of a non-metal or metalloid to those atoms.", "Electrons between the atoms, as in an electride, count as an atom's unless the density has a maximum there."], "values": {"mean_charges_e": {"Y": 1.76, "O": -1.59, "N": -2.1}, "charges_of_unlike_sites_e": {"Y1": 1.78, "Y2": 1.77, "Y3": 1.73}, "mean_basin_volumes_Å3": {"Y": 13.8, "O": 13.5, "N": 15.9}}, "structure": {"cell": {"a": 6.823, "b": 4.829, "c": 10.229}, "sites": [["Y", "4c", 0.1215, 0.25, 0.0806], ["Y", "4c", 0.1247, 0.25, 0.7508], ["Y", "4c", 0.1287, 0.25, 0.4193], ["O", "4c", 0.3752, 0.25, 0.2504], ["O", "4c", 0.3762, 0.25, 0.9168], ["N", "4c", 0.3725, 0.25, 0.5837]], "relaxed_in": "r²SCAN", "starting_structure": "a calculated one from the Alexandria database"}, "ground_state": {"method": "r²SCAN", "program": "our DFT code", "energy_above_hull_meV_per_atom": 94, "magnetic_order": "none"}, "run_times": {"this_property": ["Our DFT code, r²SCAN single point with Bader charges (24 atoms, 288 k-points): 12 s on 16 vCPUs (AMD EPYC)."]}}